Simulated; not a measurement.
{"formula": "Sr2GeAsP", "space_group": "P2_1/m", "property": "electric field gradients and quadrupole couplings", "method": {"name": "r²SCAN+rVV10", "program": "dft", "known_error": "In our tests on 74 crystals, 83 quadrupole couplings of various elements lay typically 10% from the measured ones, and within 25% four times in five, though small ones can be far off."}, "notes": ["The gradients are for atoms at rest. Vzz is the tensor's principal value of largest size. A coupling is the size of eQVzz/h, for the isotope's tabulated quadrupole moment Q (Stone, IAEA, INDC(NDS)-0833, 2021). A site's number counts its element's sites in the structure's order."], "caution": "Some of these results are doubtful; see the notes after them.", "values": {"sites": {"Sr1": {"Vzz_1e21_V_per_m2": 1.54, "asymmetry": 0.73, "isotope": "87Sr", "quadrupole_coupling_size_MHz": 11.4, "highest_NQR_line_MHz": 1.81}, "Sr2": {"Vzz_1e21_V_per_m2": 1.25, "asymmetry": 0.59, "isotope": "87Sr", "quadrupole_coupling_size_MHz": 9.2, "highest_NQR_line_MHz": 1.49}, "Ge": {"Vzz_1e21_V_per_m2": -8.11, "asymmetry": 0.98, "isotope": "73Ge", "quadrupole_coupling_size_MHz": 38.5, "highest_NQR_line_MHz": 5.88}, "As": {"Vzz_1e21_V_per_m2": 21.4, "asymmetry": 0.45, "Vzz_axis": "along a (towards a neighbouring Ge)", "isotope": "75As", "quadrupole_coupling_size_MHz": 161, "highest_NQR_line_MHz": 83.1}, "P": {"Vzz_1e21_V_per_m2": 9.78, "asymmetry": 0.25}}}, "structure": {"cell": {"a": 7.305, "b": 4.426, "c": 8.343, "beta": 90.64}, "sites": [["Sr", "2e", 0.2414, 0.25, -0.0003], ["Sr", "2e", 0.2407, 0.25, 0.4968], ["Ge", "2e", 0.5732, 0.25, 0.7631], ["As", "2e", 0.9043, 0.25, 0.7489], ["P", "2e", 0.5635, 0.25, 0.2612]], "relaxed_in": "r²SCAN+rVV10", "starting_structure": "a calculated one from the Alexandria database"}, "ground_state": {"method": "r²SCAN+rVV10", "program": "dft", "energy_above_hull_meV_per_atom": 121, "magnetic_order": "none"}, "notes_on_the_results": {"notes": ["By Löwdin's projections, As's p orbital along the axis of Vzz holds 1.04 electrons, and the two across it 1.42 each on average. These counts move charge from anions to cations, so they compare only between sites with like neighbours, and to about 0.03 electron. In our tests such counts followed large changes of a gradient, but not always those of about 10%.", "At Sr1, Sr2, Ge and P, a coarser mesh of k-points may change the gradient by up to a quarter, or by 0.04 × 10²¹ V/m² where it is small.", "Where the asymmetry is near 1, Vzz's sign and axis say little."]}, "run_times": {"this_property": ["r²SCAN+rVV10 single point with electric field gradients, 2 runs (10 atoms): 21 s (720 k-points) and 28 s (1,430 k-points) on 16 vCPUs (AMD EPYC).", "r²SCAN+rVV10 single point (10 atoms, 320 k-points): 9 s on 16 vCPUs (AMD EPYC).", "Together these used 15 vCPU-minutes."]}}